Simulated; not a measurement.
{"formula": "SrHgO2", "space_group": "R-3m", "property": "spin–orbit splittings at the band edges", "method": {"name": "r²SCAN with spin–orbit coupling", "program": "dft", "known_error": "In our tests on 11 semiconductors with no atom heavier than tellurium, r²SCAN's split-off energies were typically 5% under the measured ones (in Carrier and Wei, arXiv:cond-mat/0403409), while its gaps are usually too narrow, and its spin splittings have had only one test against measurement (Sakano et al., arXiv:1205.3005)."}, "notes": ["The bands, and so the gap, were made self-consistent with spin–orbit coupling, with no atom moved.", "The crystal has an inversion, which with time reversal keeps every level twofold, so no band's spins are split.", "Coordinates of k are in the reciprocal axes of the conventional cell.", "The remaining notes are on the crystal's structure and ground state.", "A measured crystal that otherwise matches it is reported with a distortion to a lower symmetry, which the calculated one lacks.", "The gap in r²SCAN is typically 20 to 30% too narrow, by our tests."], "values": {"r²SCAN_gap_without_the_coupling_eV": 2.85, "r²SCAN_gap_with_the_coupling_eV": 2.82, "valence_top_at": "zone-boundary point k = (0, 0, 1.5)", "conduction_bottom_at": "Γ", "valence_spin_splitting_meV": 0, "valence_spin_splitting_coefficient_α_eV_Å": 0, "conduction_spin_splitting_meV": 0, "conduction_spin_splitting_coefficient_α_eV_Å": 0}, "structure": {"cell": {"a": 3.833, "c": 19.06}, "sites": [["Sr", "3a", 0, 0, 0], ["Hg", "3b", 0, 0, 0.5], ["O", "6c", 0, 0, 0.3969]], "relaxed_in": "r²SCAN", "starting_structure": "a calculated one from the Materials Project"}, "ground_state": {"method": "r²SCAN", "program": "dft", "energy_above_hull_meV_per_atom": 0, "magnetic_order": "none"}, "notes_on_the_results": {"notes": ["Without the coupling, neither edge is a threefold level that lies clear of the other bands, so no split-off energy is given."]}, "run_times": {"this_property": ["r²SCAN+SOC single point with band energies (4 atoms, 108 k-points, with a search for the band edges over many further k-points): 9 s on 4 vCPUs (AMD EPYC)."]}}